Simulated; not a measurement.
{"formula": "Ba3P3O10Cl", "space_group": "Pca2_1", "property": "relaxed structure and ground state", "method": {"name": "SCAN", "program": "VASP 6.6.1", "in_general": "The crystal is relaxed with density functional theory in VASP, a plane-wave PAW code, using SCAN, a meta-GGA functional, with spin. DFT starts from a learned potential's guess (PET-MAD or PET-OMat) where that lies near the starting structure, and from the starting structure too where the guess goes far. A few collinear magnetic orders are tried wherever a moment survives, and the relaxation keeps the starting symmetry unless such an order lowers it. All this is at 0 K, for perfectly ordered crystals, without zero-point energy, spin–orbit coupling, a Hubbard U or long-range dispersion forces. VASP gives the energies, forces and stresses, and our own optimiser moves the atoms and the cell, with the stress corrected for the finite cutoff."}, "structure": {"cell": {"a": 14.24, "b": 5.59, "c": 14.171}, "sites": [["Ba", "4a", 0.0583, 0.0143, 0], ["Ba", "4a", 0.1837, 0.503, 0.4265], ["Ba", "4a", 0.2032, 0.998, 0.7127], ["P", "4a", 0.033, 0.4992, 0.6537], ["P", "4a", 0.0838, 0.5137, 0.8603], ["P", "4a", 0.1787, 0.4911, 0.1304], ["O", "4a", 0.0092, 0.5133, 0.936], ["O", "4a", 0.0243, 0.5376, 0.7637], ["O", "4a", 0.0488, 0.2407, 0.6316], ["O", "4a", 0.0684, 0.4111, 0.1245], ["O", "4a", 0.0987, 0.6775, 0.6103], ["O", "4a", 0.1397, 0.283, 0.8571], ["O", "4a", 0.1466, 0.7335, 0.8647], ["O", "4a", 0.187, 0.7353, 0.085], ["O", "4a", 0.2091, 0.4866, 0.232], ["O", "4a", 0.2211, 0.2903, 0.0716], ["Cl", "4a", 0.1192, 0.9993, 0.3597]], "relaxed_in": "SCAN", "starting_structure": "a measured one from the Crystallography Open Database", "before_relaxation": {"space_group": "Pca2_1", "cell": {"a": 14.277, "b": 5.597, "c": 14.159}, "sites": [["Ba", "4a", 0.0577, 0.0127, 0], ["Ba", "4a", 0.1829, 0.4991, 0.4269], ["Ba", "4a", 0.2027, 0.9973, 0.7132], ["P", "4a", 0.0349, 0.5034, 0.6515], ["P", "4a", 0.0852, 0.5137, 0.8594], ["P", "4a", 0.1774, 0.4913, 0.1316], ["O", "4a", 0.0082, 0.5182, 0.9326], ["O", "4a", 0.0298, 0.5447, 0.7604], ["O", "4a", 0.0508, 0.2467, 0.6299], ["O", "4a", 0.0676, 0.4099, 0.1254], ["O", "4a", 0.098, 0.6797, 0.605], ["O", "4a", 0.1385, 0.2804, 0.8571], ["O", "4a", 0.1481, 0.7301, 0.8671], ["O", "4a", 0.1841, 0.7352, 0.0879], ["O", "4a", 0.208, 0.4827, 0.2329], ["O", "4a", 0.2205, 0.2921, 0.0728], ["Cl", "4a", 0.1205, 0.9963, 0.3612]]}}, "values": {"volume_Å3_per_atom": 16.59, "density_g_per_cm3": 4.12, "formation_energy_eV_per_atom": -2.982, "band_gap_eV": 5.96, "least_direct_gap_eV": 5.96, "magnetic_order": "none"}, "measured": ["Measured at an unlisted temperature: a = 14.277 Å, b = 5.597 Å and c = 14.159 Å (Yu et al., Journal of the American Chemical Society, 2013; COD 4120694). The relaxed volume is 0.3% smaller. In the measured cell, the relaxed fractional coordinates put every atom within 0.10 Å of its measured place."], "notes_on_the_results": {"notes": ["Relaxed Ba₃P₃O₁₀Cl: space group Pca2_1, 68 atoms in the primitive cell, 16.59 Å³ per atom, 4.12 g/cm³", "Neighbours: Ba1 has 9 O at 2.69 to 3.23 Å and 1 Cl at 3.22 Å [1 more O at 3.81 Å]. Ba2 has 7 O at 2.74 to 3.18 Å and 2 Cl at 3.07 and 3.11 Å [2 more O at 3.76 to 3.78 Å]. Ba3 has 8 O at 2.73 to 3.13 Å and 1 Cl at 3.28 Å [1 more O at 3.69 Å]. P1, P2 and P3 have 4 O at 1.50 to 1.64 Å. O1, O5, O6, O9 and O10 have 1 P at 1.50 to 1.52 Å and 3 Ba at 2.74 to 3.23 Å. O2 has 2 P at 1.58 and 1.61 Å (142° apart). O3 has 1 P at 1.50 Å and 2 Ba at 2.80 and 2.83 Å. O4 has 2 P at 1.58 and 1.64 Å (141° apart) and 1 Ba at 2.84 Å. O7 has 1 P at 1.52 Å and 3 Ba (1 at 2.73, 1 at 2.78 and 1 at 2.88 Å). O8 has 1 P at 1.51 Å and 3 Ba (1 at 2.69, 1 at 2.81 and 1 at 3.18 Å). Cl has 4 Ba at 3.07 to 3.28 Å. The shortest Ba–P distance is 3.43 Å.", "Formation energy: −2.982 eV per atom, from bcc Ba (space group Im-3m), black P (space group Cmce; measured enthalpies usually start from red P or else from white P, which lies higher), O₂ molecules and Cl₂ molecules.", "Magnetism: no moments survive from a start with parallel spins.", "Band gap (SCAN): 5.96 eV, direct, at Γ."]}, "run_times": {"this_calculation": ["The learned potential PET-MAD, first guess at the structure, which DFT may not use (68 atoms): 23 s on 4 vCPUs (Intel Xeon).", "VASP, SCAN single point, 2 runs (68 atoms): 16 min (4 k-points, spin-polarised, light settings) and 26 min (24 k-points) on 16 vCPUs (AMD EPYC).", "The learned potential PET-OMat, finite-difference Hessian to precondition DFT's relaxation (68 atoms): 26 s on 4 vCPUs (AMD EPYC).", "VASP, SCAN relaxation (68 atoms, 4 k-points, 24 steps): 2.3 h on 16 vCPUs (AMD EPYC).", "VASP, SCAN single point with band energies (68 atoms, 8 k-points, bands at 23 k-points): 92 min on 16 vCPUs (AMD EPYC).", "Together these used 72 vCPU-hours."]}}